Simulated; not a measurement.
{"formula": "CuC6O6S2F4·6H2O", "space_group": "P-1", "property": "band gap and magnetic moments under pressure", "method": {"name": "r²SCAN+rVV10, from cells of slightly less and more volume with the shape and atoms relaxed, at 0 K", "program": "dft", "known_error": "In our tests of r²SCAN on nine mostly stiff crystals without moments, the gap's dE/d ln V was on average 1.0 eV from the measured one and its dE/dP 7 meV per GPa, though a soft crystal's error per GPa can be many times that, and those tests say nothing of a magnet's slopes."}, "notes": ["Its molecules, chains or layers are only weakly bound to one another, so the modulus, and any slope per GPa, is rough.", "The remaining notes are on the crystal's structure and ground state.", "r²SCAN binds monovalent Cu in oxides too weakly against divalent Cu and the metal, by about 0.1 eV for each Cu atom in our test against measurement. So it makes Cu₂O unstable against CuO and Cu, though the real one is stable.", "Without a U, the gap in r²SCAN+rVV10 of a compound with moments on an open d shell can be several times too narrow.", "r²SCAN+rVV10 can choose the wrong magnetic order, or give one to a crystal that really has none."], "caution": "Some of these results are doubtful; see the notes after them.", "structure": {"cell": {"a": 4.983, "b": 7.439, "c": 10.542, "alpha": 88.27, "beta": 76.03, "gamma": 73.04}, "sites": [["Cu", "1a", 0, 0, 0], ["H", "2i", 0.0906, 0.2877, 0.0879], ["H", "2i", 0.1037, 0.681, 0.1028], ["H", "2i", 0.3088, 0.7818, 0.143], ["H", "2i", 0.3492, 0.1163, 0.1094], ["H", "2i", 0.4152, 0.031, 0.7517], ["H", "2i", 0.4109, 0.8174, 0.7621], ["C", "2i", 0.0392, 0.6509, 0.557], ["C", "2i", 0.1095, 0.3215, 0.5407], ["C", "2i", 0.1542, 0.472, 0.5989], ["O", "2i", 0.0858, 0.4818, 0.849], ["O", "2i", 0.2138, 0.7713, 0.0738], ["O", "2i", 0.2018, 0.1583, 0.057], ["O", "2i", 0.3966, 0.9305, 0.8112], ["O", "2i", 0.4835, 0.5831, 0.7162], ["O", "2i", 0.5142, 0.2524, 0.7198], ["S", "2i", 0.3258, 0.4455, 0.7313], ["F", "2i", 0.061, 0.8032, 0.6121], ["F", "2i", 0.2067, 0.1456, 0.5759]], "relaxed_in": "r²SCAN+rVV10", "starting_structure": "a measured one from the Crystallography Open Database"}, "values": {"gap_slope_with_pressure_meV_per_GPa": 18.3, "gap_slope_with_log_volume_eV": -0.23, "least_direct_gap_slope_with_log_volume_eV": -0.19, "log_moment_slope_with_log_volume": null, "hydrostatic_bulk_modulus_GPa": 12.6}, "ground_state": {"method": "r²SCAN+rVV10", "program": "dft", "energy_above_hull_meV_per_atom": 205, "band_gap_eV": 1.66, "magnetic_order": "ferromagnetic", "kind_of_order_is_decided_in_this_method": false}, "notes_on_the_results": {"notes": ["With 2% less and more volume (steps of 0.02 in ln V), and the shape and atoms relaxed, in the same magnetic order, the pressure changes by +0.27 and −0.23 GPa, which is a bulk modulus of 12.6 GPa. Each 1% of volume changes a by 0.22%, b by −0.04% and c by 0.50%, and the angles too.", "The r²SCAN+rVV10 gap changes by +8 meV when squeezed and by −1 meV when stretched, so dE/d ln V is −0.23 eV and dE/dP is 18.3 meV per GPa. The two sides differ, so that slope is rough.", "The least direct gap changes by +7 meV when squeezed and by 0 meV when stretched, so its dE/d ln V is −0.19 eV and its dE/dP is 14.8 meV per GPa. The two sides differ, so that slope is rough.", "The moments are too weak for a slope, at 0.030 μB per atom. From the squeezed cell to the stretched one, the integral of the spin density's size is 0.030, 0.030 and 0.030 μB per atom.", "A slope of under 1 eV in the volume is within the method's error, so even its sign is unsure.", "The remaining notes are on the crystal's structure and ground state.", "Its volume ends 7% smaller than in the measured structure from which it began. The calculation leaves out thermal and zero-point expansion.", "The magnetic order is undecided, since the lowest states are too close to rank with confidence."]}, "run_times": {"this_property": ["r²SCAN+rVV10 relaxation in a fixed cell, 11 runs (37 atoms, 112 k-points, spin-polarised): from 56 s (5 steps) to 3.5 min (9 steps) on 16 vCPUs, summing to 26 min.", "r²SCAN+rVV10 single point with band energies, 3 runs (37 atoms, 112 k-points, spin-polarised): from 34 s (bands at 63 k-points) to 44 s (bands at 64 k-points) on 16 vCPUs, summing to 2.0 min.", "Together these used 7.4 vCPU-hours."]}}